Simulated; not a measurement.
{"formula": "LiBePO4", "space_group": "I-4", "property": "band gap", "method": {"name": "HSE06, without phonons or spin–orbit coupling, but for the values that name the coupling", "program": "dft"}, "notes": ["HSE06's band edges were sought on its k-mesh, at points where the ground state's bands lie at or near their edges, and where its own levels pointed to a narrower gap. So a place that symmetry doesn't fix is usually taken from those bands, and is only rough.", "Coordinates of k are in the reciprocal axes of the conventional cell."], "structure": {"cell": {"a": 4.409, "c": 7.102}, "sites": [["Li", "2a", 0, 0, 0], ["Be", "2b", 0, 0, 0.5], ["P", "2c", 0, 0.5, 0.25], ["O", "8g", 0.163, 0.2655, 0.3743]], "relaxed_in": "r²SCAN", "starting_structure": "a calculated one from the Alexandria database"}, "values": {"band_gap_eV": 8.63, "gap_type": "indirect", "valence_top_at": "near k = (0.07, 0.27, 1)", "conduction_bottom_at": "Γ", "least_direct_gap_eV": 9.15, "least_direct_gap_at": "Γ", "band_gap_with_spin_orbit_eV": 8.63}, "ground_state": {"method": "r²SCAN", "program": "dft", "energy_above_hull_meV_per_atom": 23, "band_gap_eV": 7.43, "magnetic_order": "none"}, "notes_on_the_results": {"notes": ["Spin–orbit coupling doesn't change the gap in r²SCAN on this structure, and so is taken not to change HSE06's.", "The remaining notes are on the crystal's structure and ground state.", "The crystal lies 23 meV per atom above another structure of this formula, one built by analogy with a form of LiZnPO₄, in space group R3."], "on_the_method": {"known_error": "In our tests on 19 crystals other than halides to which it gave over 6 eV, HSE06 missed the measured gap, mostly an edge of absorption, by 0.65 eV on average, and was usually too narrow."}}, "run_times": {"this_property": ["HSE06 single point with band energies (7 atoms, 75 k-points, bands at 6 k-points): 8 s on 16 vCPUs (Intel Xeon).", "r²SCAN+SOC single point with band energies (7 atoms, 5×5×5 k-mesh, with a search for the band edges over many further k-points): 7 s on 16 vCPUs (Intel Xeon).", "Together these used 4.0 vCPU-minutes.", "Of these, the runs added for a study of the band edges with spin–orbit coupling (methods run: r²SCAN+SOC) used 1.9 vCPU-minutes.", "A calculation may also rest on runs that weren't added for it."]}}